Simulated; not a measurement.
{"property": "cleavage", "host": "TaAl3", "host_structure": "D0₂₂", "plane": "(1 1 0)", "series": ["The cleavage of D0₂₂ TaAl3", "The cleavage of D0₂₂ crystals on (1 1 0)"], "definition": "The work of separation is the energy to part the crystal at a cut, per unit area, and so is the sum of the two new faces' energies. The rigid one moves the two sides apart with no atom relaxed, and the traction is its slope with the opening. The cut is the one with the lowest relaxed work that was found in the plane's own cell, and the lowest work also counts any wider cell that was searched. Griffith's toughness is the stress intensity at which a sharp mode-I crack on this plane releases the lowest work, by anisotropic elasticity in plane strain. It is given as a range over the directions of the crack's front. It leaves out lattice trapping and plastic flow, so a ductile metal's real toughness is far higher. The z axis is the plane's normal, so a slab's upper face is (1 1 0).", "method": "r²SCAN in VASP 6.6.1 (a patched build), on 24 atoms that are 16.3 Å thick, in a cell of 5.04 × 5.04 Å at 65°, with about 12.5 Å of vacuum once they're apart. The learned potential PET-MAD ranked 9 cuts of the plane's own cell, and searched the lowest for other forms, in 186 relaxations from shakes and bursts of heat. It searched 2 doubled cells likewise, for reconstructions and stepped cuts, in 946 more. r²SCAN then relaxed the starts that are listed, and every value and structure here is DFT's. No atom was added or removed, and a reconstruction of a longer period would be missed. Proposed forms in which a layer peels off were left out, since in a metastable crystal they begin another phase. So were clean faces on which the search's heat or hard shakes had put an atom on another element's site, or sunk one metal below another, which takes diffusion. The slab's middle, with 8 of its atoms, was held as in the crystal. The rest was relaxed on 36 k-points, and the energy is on 100 k-points, with Methfessel–Paxton smearing of 0.2 eV and, where its faces differ, a dipole correction. A relaxation had that only if the slab has a gap and its two vacuum levels differ by over 1 eV. The closed cell has the same points in the plane, and its cut was opened by lengthening its third vector, with fewer points along that as it opens, which can move the curve's tail by up to 3% of the work. All values are from plane waves to 600 eV and the PAW datasets Ta_sv_GW and Al. Stresses were corrected for the basis's Pulay stress. Moments, parallel on each face, were tried on any d elements among the atoms that lose bonds. A magnetic state is given if it's over 4 meV lower, so where moments are just setting in, a traction can be too high by a few per cent of the peak. PBEsol, RPBE and r²SCAN+rVV10 repeated the key energies, and the traction at r²SCAN's peak, as single points on its structures, strained to their own lattices, but for r²SCAN+rVV10, which is on r²SCAN's. The other functionals had the starting moments of r²SCAN's magnetic states, and tried no others. Bader's charges are from critic2. Neighbours are listed out to 3.31 Å, or to 1.22 times the nearest one's distance if that is more, and gaps are those on the k-mesh. There is no spin–orbit coupling, zero-point motion or temperature.", "known_errors": "The main method missed its check against published measurements, most of them taken from abstracts or at second hand: Griffith's toughness was off by 64% (1.3 MPa√m) at the median of 12 measured planes of metallic crystals, and too low in 9, as plastic flow adds to the real one, and the order was right in 60% of the pairs whose measurements differ by over 30%. The plane of lowest toughness was one that is seen to cleave most readily in 36 of 47 crystals. In a sample of planes, a finer k-mesh or a thicker slab moved the work by under 1%, but by 3% where a face reconstructs deeply. Single points in a second code, our DFT code, on the same structures gave most works within 2%, and all within about 4%. With dispersion a slab still attracts its images: twice the vacuum raised such functionals' works by up to 0.013 J/m², which is 3% of a layered crystal's. A harder search of the wider cells was then added wherever a wider form competes, except in metallic elements, but such a plane may have a still lower one. The traction is that of the cut of the lowest rigid work, and on the learned potential another cut's peak is over 10% lower in 4% of planes.", "rigid_work_of_separation_J_per_m2": {"r2SCAN": 4.56, "PBEsol": 4.59, "RPBE": 3.87, "r2SCAN+rVV10": 4.96}, "relaxed_work_of_separation_J_per_m2": {"r2SCAN": 4.25, "PBEsol": 4.28, "RPBE": 3.57, "r2SCAN+rVV10": 4.65}, "relaxed_work_of_separation_in_a_wider_cell_J_per_m2": {"r2SCAN": 4.07, "PBEsol": 4.11, "RPBE": 3.39, "r2SCAN+rVV10": 4.48}, "agreement_on_the_lowest_work": "The methods span 1.09 J/m², or 27% of their mean size.", "peak_traction_GPa": {"r2SCAN": 32.5, "PBEsol": 30.8, "RPBE": 27.6, "r2SCAN+rVV10": 33.1}, "agreement_on_the_traction": "The methods span 5.5 GPa, or 18% of their mean size.", "opening_at_the_peak_r2SCAN_ang": 0.6, "Griffith_toughness_r2SCAN_MPa_sqrt_m": [1.06, 1.12], "stiffness_along_the_normal_r2SCAN_GPa": 336, "cut": {"bonds_broken_in_the_cell": "2 Ta–Al of 2.71 Å, 2 Al–Al of 2.71 Å, 4 Ta–Al of 2.86 Å, 4 Al–Al of 2.86 Å", "outermost_atoms": "2 Al on the upper face and 1 Ta + 1 Al on the lower", "gap_between_its_atomic_planes_ang": 1.36, "bonds_broken_per_nm2": 52.1, "rigid_work_per_broken_bond_r2SCAN_eV": 0.55}, "perfect_crystal_r2SCAN": {"space_group": "I4/mmm (139)", "conventional_cell_to_which_the_indices_refer": {"a_ang": 3.833, "c_ang": 8.496}, "atoms": [{"element": "Ta", "neighbours_ang": "4 Al at 2.710, 8 Al at 2.861", "bader_charge_e": -1.4}, {"element": "Al", "neighbours_ang": "4 Ta at 2.710, 8 Al at 2.861", "bader_charge_e": 0.54}, {"element": "Al", "neighbours_ang": "4 Al at 2.710, 4 Al at 2.861, 4 Ta at 2.861", "bader_charge_e": 0.43}]}, "rigid_opening_r2SCAN": {"columns": ["opening_ang", "energy_J_per_m2", "traction_GPa"], "rows": ["0 | 0.0 | 0.02", "0.15 | 0.133 | 16.4", "0.3 | 0.457 | 25.9", "0.45 | 0.887 | 30.8", "0.6 | 1.364 | 32.5", "0.8 | 2.006 | 31.0", "1.05 | 2.714 | 25.1", "1.4 | 3.427 | 16.1", "1.9 | 3.989 | 7.47", "2.6 | 4.319 | 2.9", "3.6 | 4.489 | 0.92", "apart | 4.563 | –"]}, "starts_on_the_coarser_mesh_r2SCAN": [{"start": "the rigid cut", "work_J_per_m2": 4.25, "ended": "as the one given"}, {"start": "the rigid cut", "cut": {"bonds_broken_in_the_cell": "4 Ta–Al of 2.71 Å, 4 Al–Al of 2.71 Å, 4 Ta–Al of 2.86 Å, 8 Al–Al of 2.86 Å", "outermost_atoms": "1 Al on both faces", "shape": "the sides interlock by 1.36 Å"}, "work_J_per_m2": 6.93}, {"start": "the rigid cut", "cut": {"bonds_broken_in_the_cell": "2 Ta–Al of 2.71 Å, 4 Al–Al of 2.71 Å, 8 Ta–Al of 2.86 Å, 8 Al–Al of 2.86 Å", "outermost_atoms": "1 Al on the upper face and 1 Ta + 1 Al on the lower", "shape": "the sides interlock by 1.36 Å"}, "work_J_per_m2": 7.72}, {"start": "the potential's lowest", "work_J_per_m2": 4.25}, {"start": "the potential's lowest", "cut": {"bonds_broken_in_the_cell": "2 Ta–Al of 2.71 Å, 4 Al–Al of 2.71 Å, 8 Ta–Al of 2.86 Å, 8 Al–Al of 2.86 Å", "outermost_atoms": "1 Al on the upper face and 1 Ta + 1 Al on the lower", "shape": "the sides interlock by 1.36 Å"}, "work_J_per_m2": 4.73}, {"start": "a shake of the best", "work_J_per_m2": 4.25}, {"start": "the potential's lowest", "cells": 2, "cut": "another, which is stepped", "work_J_per_m2": 4.07, "ended": "as the one given"}], "relaxed_slab_r2SCAN": {"work_function_eV": {"upper_face": 3.88, "lower_face": 4.25}, "outermost_atoms_of_the_upper_face": [{"element": "Al", "depth_ang": 0.0, "moved_outwards_ang": -0.11, "moved_sideways_ang": 0.0, "neighbours_ang": "1 Al at 2.616, 2 Al at 2.710, 2 Al at 2.726, 2 Ta at 2.807", "bader_charge_e": -0.02}, {"element": "Al", "depth_ang": 1.04, "moved_outwards_ang": 0.2, "moved_sideways_ang": 0.0, "neighbours_ang": "2 Ta at 2.717, 4 Al at 2.726, 1 Ta at 2.903, 4 Al at 2.972", "bader_charge_e": 0.49}, {"element": "Ta", "depth_ang": 1.24, "moved_outwards_ang": 0.0, "moved_sideways_ang": 0.0, "neighbours_ang": "3 Al at 2.715, 4 Al at 2.807, 4 Al at 2.872", "bader_charge_e": -0.85}], "outermost_atoms_of_the_lower_face": [{"element": "Al", "depth_ang": 0.0, "moved_outwards_ang": 0.09, "moved_sideways_ang": 0.0, "neighbours_ang": "2 Ta at 2.720, 1 Ta at 2.843, 4 Al at 2.853", "bader_charge_e": 0.38}, {"element": "Ta", "depth_ang": 0.23, "moved_outwards_ang": -0.14, "moved_sideways_ang": 0.0, "neighbours_ang": "1 Al at 2.596, 2 Al at 2.720, 4 Al at 2.753", "bader_charge_e": -1.8}, {"element": "Al", "depth_ang": 1.34, "moved_outwards_ang": 0.11, "moved_sideways_ang": 0.0, "neighbours_ang": "2 Al at 2.710, 2 Ta at 2.753, 1 Al at 2.785, 2 Al at 2.853, 2 Al at 2.926, 2 Ta at 2.934", "bader_charge_e": 0.78}], "structure": {"cell_ang": [[5.039, 0.0, 0.0], [2.123, 4.57, 0.0], [0.0, 0.0, 27.4]], "atoms_ang": ["Ta 1.458 -2.285 6.389", "Al -2.123 -4.570 6.158", "Al -1.062 -2.285 7.498", "Al 0.396 -4.570 7.498", "Ta 2.916 -4.570 9.002", "Al -0.665 -6.855 8.985", "Al 0.396 -4.570 10.282", "Al 1.854 -6.855 10.282", "Ta 4.373 -6.855 11.671", "Al 0.792 -9.139 11.671", "Al 1.854 -6.855 13.026", "Al 3.312 -9.139 13.026", "Ta 5.831 -9.139 14.381", "Al 2.250 -11.424 14.381", "Al 3.312 -9.139 15.736", "Al 4.770 -11.424 15.736", "Ta 7.289 -11.424 17.098", "Al 3.708 -13.709 17.096", "Al 4.770 -11.424 18.426", "Al 6.227 -13.709 18.426", "Ta 8.747 -13.709 19.805", "Al 5.166 -15.994 20.002", "Al 6.227 -13.709 21.042", "Al 7.685 -15.994 21.042"]}}, "slab_in_the_wider_cell_r2SCAN": {"cell": "5.42 × 8.50 Å", "sort": "a stepped cut, which shares the atoms otherwise between the sides", "work_function_eV": 4.02, "outermost_atoms_of_either_face": [{"element": "Al", "depth_ang": 0.0, "neighbours_ang": "1 Al at 2.616, 2 Al at 2.710, 2 Ta at 2.744, 2 Al at 2.798", "bader_charge_e": 0.2}, {"element": "Al", "depth_ang": 1.03, "neighbours_ang": "2 Ta at 2.728, 2 Al at 2.784, 2 Al at 2.798, 1 Ta at 2.879, 2 Al at 3.044", "bader_charge_e": 0.32}, {"element": "Ta", "depth_ang": 1.27, "neighbours_ang": "1 Al at 2.642, 2 Al at 2.728, 2 Al at 2.744, 2 Al at 2.779, 2 Al at 2.832", "bader_charge_e": -1.31}, {"element": "Al", "depth_ang": 2.37, "neighbours_ang": "2 Al at 2.710, 2 Al at 2.784, 2 Ta at 2.832, 1 Al at 2.835, 2 Al at 2.920, 2 Ta at 2.949", "bader_charge_e": 0.27}], "structure": {"cell_ang": [[2.916, -4.57, 0.0], [7.162, 4.57, 0.0], [0.0, 0.0, 28.8]], "atoms_ang": ["Ta -3.003 4.512 7.689", "Al -6.576 2.232 7.451", "Ta 2.212 4.624 7.689", "Al -1.376 2.335 7.451", "Al -3.976 2.283 6.418", "Al -2.518 -0.002 6.418", "Al -0.395 4.568 8.793", "Al 1.063 2.283 8.793", "Ta -4.371 6.854 10.329", "Al -7.989 4.545 10.328", "Ta 0.665 6.852 10.329", "Al -2.879 4.591 10.328", "Al -5.434 4.568 9.034", "Al -3.976 2.283 9.034", "Al -1.853 6.853 11.628", "Al -0.395 4.568 11.628", "Ta -5.830 9.138 13.026", "Al -9.411 6.853 13.026", "Ta -0.791 9.138 13.026", "Al -4.372 6.853 13.026", "Al -6.892 6.853 11.685", "Al -5.434 4.568 11.685", "Al -3.311 9.138 14.381", "Al -1.853 6.853 14.381", "Ta -7.288 11.423 15.736", "Al -10.869 9.138 15.736", "Ta -2.249 11.423 15.736", "Al -5.830 9.138 15.736", "Al -8.350 9.138 14.381", "Al -6.892 6.853 14.381", "Al -4.769 11.423 17.077", "Al -3.311 9.138 17.077", "Ta -8.748 13.706 18.433", "Al -12.291 11.445 18.434", "Ta -3.705 13.709 18.433", "Al -7.323 11.400 18.434", "Al -9.807 11.423 17.134", "Al -8.350 9.138 17.134", "Al -6.226 13.707 19.728", "Al -4.769 11.423 19.728", "Ta -10.116 16.048 21.073", "Al -13.704 13.759 21.310", "Ta -5.253 15.936 21.073", "Al -8.826 13.656 21.310", "Al -11.265 13.707 19.969", "Al -9.807 11.423 19.969", "Al -7.684 15.992 22.344", "Al -6.226 13.707 22.344"]}}, "run_times": ["r²SCAN relaxation of the crystal, in VASP (4 atoms): 631 s on 16 vCPUs (AMD EPYC).", "a search of cuts and their faces on the learned potential PET-MAD, 2 runs (24 atoms): 382 to 523 s each on 16 vCPUs (Intel Xeon).", "r²SCAN relaxation of a slab, in VASP, 7 runs (24 to 48 atoms): 594 to 1,269 s each on 32 vCPUs (AMD EPYC, Intel Xeon).", "r²SCAN trial of moments, in VASP, 3 runs (24 to 48 atoms): 753 to 1,745 s each on 32 vCPUs (AMD EPYC).", "r²SCAN relaxation of a slab, from a shake, in VASP (24 atoms): 1,050 s on 32 vCPUs (AMD EPYC).", "r²SCAN single point of a slab, in VASP, 7 runs (24 to 48 atoms): 230 to 2,051 s each on 32 vCPUs (AMD EPYC, Intel Xeon).", "r²SCAN single point of the closed cell, in VASP (24 atoms): 250 s on 32 vCPUs (Intel Xeon).", "r²SCAN single point of a partly opened cut, in VASP, 10 runs (24 atoms): 197 to 621 s each on 32 vCPUs (AMD EPYC, Intel Xeon).", "PBEsol relaxation of the crystal, in VASP (4 atoms): 64 s on 16 vCPUs (AMD EPYC).", "PBEsol single point of the closed cell, in VASP (24 atoms): 134 s on 32 vCPUs (AMD EPYC).", "PBEsol single point of a slab, in VASP, 4 runs (24 to 48 atoms): 390 to 1,164 s each on 32 vCPUs (AMD EPYC, Intel Xeon).", "PBEsol single point of a partly opened cut, in VASP (24 atoms): 187 s on 32 vCPUs (AMD EPYC).", "RPBE relaxation of the crystal, in VASP (4 atoms): 93 s on 16 vCPUs (AMD EPYC).", "RPBE single point of the closed cell, in VASP (24 atoms): 106 s on 32 vCPUs (AMD EPYC).", "RPBE single point of a slab, in VASP, 4 runs (24 to 48 atoms): 249 to 993 s each on 32 vCPUs (AMD EPYC).", "RPBE single point of a partly opened cut, in VASP (24 atoms): 136 s on 32 vCPUs (AMD EPYC).", "r²SCAN+rVV10 single point of the closed cell, in VASP (24 atoms): 232 s on 32 vCPUs (AMD EPYC).", "r²SCAN+rVV10 single point of a slab, in VASP, 4 runs (24 to 48 atoms): 729 to 3,114 s each on 32 vCPUs (AMD EPYC, Intel Xeon).", "r²SCAN+rVV10 single point of a partly opened cut, in VASP (24 atoms): 292 s on 32 vCPUs (Intel Xeon).", "a search of faces in a wider cell on the learned potential PET-MAD, 6 runs (48 atoms): 461 to 2,092 s each on 16 vCPUs (AMD EPYC, Intel Xeon).", "r²SCAN phonons and stiffness of the unstrained crystal, in VASP (32 atoms): 1,838 s on 32 vCPUs (Intel Xeon)."]}